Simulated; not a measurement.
{"formula": "CaMnBi2", "space_group": "P4/nmm", "property": "dilute substitutional solute", "of": {"solute": "Nb"}, "method": {"name": "r²SCAN+rVV10 supercell, relaxed in a fixed cell and corrected for its strain", "program": "dft", "known_error": "In pure non-magnetic metals, plain r²SCAN missed 22 measured heats of solution by 0.13 eV on average and up to 0.5, 32 changes of volume by 0.6 Å³ and up to 3.8, with transition metals' the worst, and 18 bindings with a vacancy by 0.07 eV and up to 0.2, and all three heats at saturation were 0.3 to 0.7 eV too high; no compound was checked; no magnet was checked in this functional."}, "notes": ["One atom of Nb took the place of one of Mn or Ca or Bi in an antiferromagnetic supercell of 48 atoms that repeats every 10.0 Å, and the atoms were relaxed in the fixed cell. Each of four unlike sites was calculated.", "An element's sites are numbered in the order in which the structure lists them.", "The values leave out spin–orbit coupling.", "The remaining notes are on the crystal's structure and ground state.", "r²SCAN+rVV10 can give a metal moments that are too large, or that the real one lacks, and can choose the wrong order."], "caution": "Some of these results are doubtful; see the notes after them.", "structure": {"origin_choice": 2, "cell": {"a": 4.472, "c": 11.052}, "sites": [["Ca", "2c", 0.25, 0.25, 0.2696], ["Mn", "2a", 0.75, 0.25, 0], ["Bi", "2b", 0.75, 0.25, 0.5], ["Bi", "2c", 0.25, 0.25, 0.8404]], "relaxed_in": "r²SCAN+rVV10", "starting_structure": "a measured one from the Crystallography Open Database"}, "values": {"replaces": "Mn", "heat_of_solution_from_its_element_eV": 0.89, "chemical_potential_of_the_replaced_atom_for_that_heat_from_its_element_eV": -0.15, "heat_of_solution_at_saturation_eV": 1.0, "change_of_volume_Å3_per_solute_atom": -2.9, "solute_moment_μB": 1.5}, "ground_state": {"method": "r²SCAN+rVV10", "program": "dft", "energy_above_hull_meV_per_atom": 0, "magnetic_order": "antiferromagnetic"}, "notes_on_the_results": {"notes": ["Its heat of solution on Mn is 0.89 eV, counted from bcc Nb (space group Im-3m). That is for the growth of the host that favours the solute most, with a chemical potential, counted from the element at 0 K, of −0.15 eV for Mn, in equilibrium with solid CaBi₂ from the Materials Project. The heat would be 1.69 eV on Ca, 2.42 eV on Bi1 and 3.01 eV on Bi2, in the growth that favours each. So those differences needn't be site preferences. The Nb prefers the site of Mn to that of Ca by 0.85 eV where the host is grown poorest in Mn, the site of Mn to that of Ca by 0.75 eV where it is poorest in Ca, and the site of Mn to that of Ca by 0.79 eV where it is poorest in Bi. At saturation the heat on Mn is 1.00 eV, with chemical potentials, counted from the elements at 0 K, of −0.11 eV for Nb and −0.15 eV for Mn, in equilibrium with solid CaBi₂ from the Materials Project, solid Ca₂₁Mn₄Bi₁₈ and solid Nb₃Bi₂ from our own calculations. That heat depends on how stable solid Nb₃Bi₂ really is, for which only a predicted structure was used. The higher the heat at saturation, the less dissolves.", "With the Nb on Mn, relaxing moves the nearest atoms: 4 Bi by 0.08 Å outwards; 4 Mn by 0.14 Å inwards on average. The Nb stays on the site, and as nearest neighbours has 4 Bi at 2.93 Å and 4 Mn at 2.99 to 3.04 Å. By the cell's stress and the host's bulk modulus, each atom of Nb would shrink the crystal by 2.9 Å³, or 11% of a mean atom's volume. The Nb has a moment of 1.51 μB. A real solute's may fluctuate or be screened, which this calculation can't show, and its size and heat depend on it. The cell has a net moment of 1.25 μB, against the solute's.", "On Ca the Nb would change the volume by −13.7 Å³, has a moment of 1.43 μB, and has 8 Bi at 3.04 to 3.39 Å and 4 Mn at 3.98 to 4.02 Å. On Bi1 it would change the volume by −11.4 Å³, has a moment of 2.06 μB, and has 4 Bi at 2.94 to 3.00 Å and 4 Ca at 3.30 to 3.72 Å. On Bi2 it would change the volume by −9.8 Å³, ends 1.13 Å off the site, has a moment of 1.78 μB, and has 4 Mn at 2.91 to 3.21 Å, 4 Bi at 3.29 to 3.33 Å and 4 Ca at 3.36 Å.", "No site between the atoms was calculated. Each cell was relaxed again after the Nb had been pushed 0.3 Å off its place, so that no symmetry could hold it. That lowered the cell's energy by 0.03 eV for the lone Nb on Mn, and the results above are for that form. A lower form may still have been missed. Zero-point motion and the entropy of vibrations are left out.", "The remaining notes are on the crystal's structure and ground state.", "Spin–orbit coupling takes the ground state's density of states at the Fermi level from 0.23 to 0.31 per eV per atom."]}, "run_times": {"this_property": ["Choice of a supercell: 2 s on 16 vCPUs (Intel Xeon).", "r²SCAN+rVV10 single point, 21 runs (spin-polarised): from 62 s (48 atoms, 12 k-points) to 21 min (48 atoms, 120 k-points) on 16 vCPUs, summing to 2.4 h.", "r²SCAN+rVV10 relaxation in a fixed cell, 13 runs (48 atoms, 12 k-points, spin-polarised): from 2.0 min (6 steps) to 12 min (11 steps) on 16 vCPUs (Intel Xeon), summing to 68 min.", "Together these used 57 vCPU-hours.", "Its runs, timed or not, include those on the perfect crystal, but not any shared ones behind its elements' energies and its competing phases."]}}